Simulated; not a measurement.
{"formula": "CaYRhPd", "space_group": "F-43m", "property": "pair of antisites", "of": {"defect": "Ca and Y on each other's sites", "charge": 0}, "method": {"name": "r²SCAN supercell, relaxed in a fixed cell", "program": "dft", "known_error": "It wasn't checked against measurement; in our tests larger cells changed it by up to 0.52 eV, and may change it by more where the two atoms aren't neighbours or leave their sites."}, "notes": ["Two nearby atoms of unlike elements, from among Ca, Pd, Rh and Y, were exchanged in a supercell of 48 atoms that repeats every 9.7 Å, and all atoms were relaxed in the fixed cell."], "caution": "Some of these results are doubtful; see the notes after them.", "structure": {"cell": {"a": 6.889}, "sites": [["Ca", "4a", 0, 0, 0], ["Y", "4b", 0.5, 0.5, 0.5], ["Rh", "4c", 0.25, 0.25, 0.25], ["Pd", "4d", 0.75, 0.75, 0.75]], "relaxed_in": "r²SCAN", "starting_structure": "a calculated one from the Alexandria database"}, "values": {"energy_to_exchange_two_nearby_atoms_eV": -0.12}, "ground_state": {"method": "r²SCAN", "program": "dft", "energy_above_hull_meV_per_atom": 75, "magnetic_order": "none"}, "notes_on_the_results": {"notes": ["The cheapest pair is Ca–Y (3.44 Å), whose exchange takes −0.12 eV. Since that is below zero, the crystal is lower with some atoms exchanged than in this order.", "The mean distance to the atoms that were nearest to each site goes from 2.98 to 2.93 Å with Y on Ca's site (4 Rh and 4 Pd) and from 2.98 to 3.05 Å with Ca on Y's site (4 Rh and 4 Pd).", "A learned potential (PET-OMat) gave DFT its first guesses, and found no other low minimum by pushing the atoms around this pair, leaving aside any in which it goes back. Also relaxed: Pd–Rh (3.44 Å), 0.13 eV higher. Further pairs were relaxed only with that potential, which puts Ca–Pd (2.98 Å), Ca–Rh (2.98 Å), Pd–Y (2.98 Å) and Rh–Y (2.98 Å) higher, though it can misrank them."]}, "run_times": {"this_property": ["The learned potential PET-OMat, relaxations of a supercell with an antisite pair (48 atoms, 6 defect positions): 23 s on 16 vCPUs (Intel Xeon).", "r²SCAN relaxation in a fixed cell, 3 runs (48 atoms, 18 k-points, 3 steps): 29 to 74 s each on 16 vCPUs, summing to 2.9 min.", "r²SCAN single point, 6 runs (48 atoms): from 62 s (18 k-points, spin-polarised) to 8.1 min (144 k-points) on 16 vCPUs, summing to 24 min.", "r²SCAN single point, 2 runs (4 atoms): 7 s (6×6×6 k-mesh) and 14 s (12×12×12 k-mesh) on 4 vCPUs (Intel Xeon).", "Together these used 7.4 vCPU-hours.", "Its runs, timed or not, include those on the perfect crystal."]}}